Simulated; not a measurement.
{"material": "amorphous Ho₀.₉Zr₀.₁O₁.₁₃N₀.₂₈ on GaN", "family": "amorphous insulators on GaN and silicon carbide", "design": {"channel": "GaN", "host": "Ho", "guest": "Zr", "share": 0.1, "nitrogen": 0.2}, "what": "one cell of amorphous Ho₀.₉Zr₀.₁O₁.₁₃N₀.₂₈", "formula": "Ho37Zr4N11O47", "method": "Quenched from the melt with the learned potential PET-MAD, which also gave the vibrations, and relaxed with its cell in r²SCAN (our DFT code). The gap with vibrations is from one snapshot, so its difference from the gap at rest is noisy. A gap is at Γ. It passes over one filled level for every 20 anions, and up to as many empty ones that are spread over fewer than ten atoms. The optical permittivity is from r²SCAN in VASP.", "check_against_measurements": {"summary": "Barriers for holes were compared with 18 photoemission values from three groups, mostly of simple oxides on GaN. A change of insulator within one group's values was 0.63 eV off, against 1.03 eV for predicting no change, but among the metal oxides alone it was hardly better than predicting no change. Barriers for electrons failed the same check (1.6 eV off, no better than no change), and oxynitrides, the interface's own dipole and the other properties are unchecked.", "properties": {"barrier for holes": {"bar": "missed, with an error in a change of 0.63 eV, where 0.5 was allowed and predicting no change gives 1.03", "least_change_taken_as_resolved": "0.65 eV"}}, "failed": {"barrier for electrons": "an error in a change of 1.63 eV, against a bar of 0.50 and 1.60 for predicting no change"}}, "known_limit": "Against 12 measured cases on GaN and SiC, ten of this method's conduction edges were within about 0.8 eV, as often high as low. MgO's was about 3 eV too low, and that of an oxide of Al and Ti 1.5 eV too high. So a change in the barrier for electrons between insulators was no better than predicting none. Where our DFT code holds a lanthanide's 4f shell in the core, it uses pslibrary's PAW files with an added f projector. That projector was set by agreement with VASP, so a repeat in VASP isn't wholly independent.", "caveats": ["The learned potential treated Ho as Y. DFT has Ho with its 4f shell in the core, so the edges leave out any 4f levels.", "By our own rule, a cell is partly crystallised if its cations' strongest Bragg peak is over half a perfect crystal's. Glassy ones have 0.15 to 0.4 of it, and some lie between.", "The hybrid's gaps of these glasses can miss those of real films by about 2 eV either way. Silica's is 9.9 eV against a measured 8.9 (Afanas'ev and Stesmans, 2000), and MgO's barriers on GaN are 2.3 eV for holes and 0.1 for electrons, against a measured 1.2 and 2.8 (Supardan and colleagues, 2019)."], "quench_ps": 13.8, "partly_crystallised": false, "density_g_cm3": 7.962, "optical_permittivity_zz": 4.3, "gap_ev": {"r2scan": 2.854, "hse06": 3.623, "dielectric_dependent_pbe0": 4.212, "dielectric_dependent_pbe0_with_vibrations": 3.96}, "cations": {"Ho": {"anions_around": 5.649, "median_bond_angstrom": 2.258}, "Zr": {"anions_around": 5.0, "median_bond_angstrom": 2.087}}, "largest_force_left_ev_angstrom": 0.039, "structure_from_learned_potential": {"lattice_angstrom": [[11.625, 0.0, 0.0], [0.0, 11.625, 0.0], [0.0, 0.0, 11.625]], "sites_fractional": [["Ho", 0.1703, 0.4142, 0.552], ["Ho", 0.9811, 0.6651, 0.1632], ["O", 0.4377, 0.3228, 0.7629], ["Ho", 0.8325, 0.7221, 0.8735], ["Ho", 0.5406, 0.9159, 0.3754], ["O", 0.3877, 0.033, 0.4139], ["Ho", 0.0758, 0.9552, 0.0944], ["Ho", 0.7818, 0.8547, 0.621], ["O", 0.3328, 0.3113, 0.5356], ["O", 0.4846, 0.0968, 0.7056], ["Ho", 0.3126, 0.2041, 0.0655], ["N", 0.048, 0.3231, 0.2085], ["Zr", 0.8334, 0.5324, 0.6147], ["Ho", 0.039, 0.491, 0.8671], ["O", 0.9705, 0.1085, 0.7478], ["O", 0.4002, 0.7718, 0.3397], ["O", 0.6373, 0.7577, 0.3045], ["Ho", 0.2244, 0.7064, 0.2909], ["O", 0.9168, 0.8428, 0.1957], ["O", 0.5662, 0.2377, 0.5161], ["Ho", 0.5688, 0.5804, 0.8191], ["Ho", 0.4175, 0.2127, 0.3874], ["Zr", 0.1211, 0.2072, 0.3072], ["N", 0.0636, 0.2779, 0.4585], ["O", 0.5427, 0.5234, 0.4516], ["N", 0.2665, 0.1524, 0.8716], ["N", 0.0875, 0.5699, 0.3001], ["O", 0.4923, 0.2569, 0.0541], ["Ho", 0.5806, 0.8767, 0.8903], ["O", 0.1587, 0.8688, 0.9035], ["Ho", 0.0553, 0.6846, 0.5115], ["O", 0.6706, 0.7352, 0.7842], ["Ho", 0.953, 0.4319, 0.3503], ["O", 0.9858, 0.0809, 0.9845], ["Ho", 0.5333, 0.1991, 0.8679], ["Ho", 0.4781, 0.444, 0.0635], ["Ho", 0.1809, 0.4522, 0.1646], ["Ho", 0.3146, 0.449, 0.8246], ["O", 0.2316, 0.6031, 0.4942], ["Ho", 0.7048, 0.598, 0.3812], ["O", 0.2866, 0.2672, 0.2528], ["N", 0.8811, 0.5505, 0.7873], ["Ho", 0.9133, 0.2217, 0.1085], ["Ho", 0.7338, 0.8297, 0.1385], ["Ho", 0.7735, 0.3724, 0.8381], ["Ho", 0.515, 0.4053, 0.602], ["O", 0.2832, 0.3842, 0.014], ["O", 0.5938, 0.5269, 0.196], ["O", 0.7878, 0.1689, 0.5264], ["O", 0.7411, 0.1516, 0.0285], ["O", 0.1959, 0.604, 0.8266], ["N", 0.5062, 0.0375, 0.9845], ["N", 0.9433, 0.3338, 0.9413], ["O", 0.7621, 0.8958, 0.966], ["O", 0.1494, 0.7992, 0.6347], ["O", 0.0009, 0.5077, 0.5517], ["Ho", 0.9662, 0.1411, 0.5642], ["Ho", 0.0758, 0.2099, 0.8632], ["O", 0.637, 0.9773, 0.2212], ["O", 0.3952, 0.8112, 0.8686], ["Ho", 0.7101, 0.2721, 0.3887], ["O", 0.1829, 0.0508, 0.6188], ["N", 0.6412, 0.4438, 0.9525], ["O", 0.6946, 0.9797, 0.7449], ["O", 0.6743, 0.4658, 0.691], ["Ho", 0.4968, 0.6874, 0.1917], ["Zr", 0.5997, 0.114, 0.1184], ["O", 0.6507, 0.9598, 0.5179], ["O", 0.2439, 0.0306, 0.0981], ["O", 0.8442, 0.5683, 0.2615], ["O", 0.8254, 0.6574, 0.0494], ["O", 0.5755, 0.7681, 0.0503], ["O", 0.8019, 0.3284, 0.2276], ["O", 0.3905, 0.8158, 0.5803], ["O", 0.7843, 0.4336, 0.4631], ["O", 0.4158, 0.5678, 0.9374], ["O", 0.1517, 0.3633, 0.7435], ["Ho", 0.2422, 0.6855, 0.9927], ["Ho", 0.7551, 0.4848, 0.1103], ["O", 0.7017, 0.2027, 0.7753], ["N", 0.4178, 0.5642, 0.6838], ["Zr", 0.6423, 0.1035, 0.6249], ["N", 0.8259, 0.6835, 0.5302], ["Ho", 0.3058, 0.7277, 0.7277], ["O", 0.568, 0.203, 0.2756], ["Ho", 0.4136, 0.6464, 0.5012], ["Ho", 0.3168, 0.1776, 0.6849], ["Ho", 0.3188, 0.9758, 0.9341], ["Ho", 0.9609, 0.9278, 0.3546], ["N", 0.0179, 0.0724, 0.2537], ["O", 0.9301, 0.9551, 0.539], ["O", 0.326, 0.5991, 0.1604], ["O", 0.1478, 0.7772, 0.1354], ["Ho", 0.2589, 0.9208, 0.505], ["O", 0.1203, 0.8331, 0.3949], ["O", 0.9054, 0.8602, 0.771], ["Ho", 0.8205, 0.0513, 0.8729], ["Ho", 0.0721, 0.9301, 0.7428], ["O", 0.0915, 0.5669, 0.0362]]}, "structure_after_r2scan": {"lattice_angstrom": [[11.475, -0.158, 0.148], [-0.158, 11.59, 0.133], [0.148, 0.133, 11.568]], "sites_fractional": [["Ho", 0.1692, 0.4124, 0.5506], ["Ho", 0.9809, 0.6662, 0.1609], ["O", 0.4386, 0.3267, 0.7603], ["Ho", 0.8283, 0.7185, 0.8732], ["Ho", 0.5395, 0.9128, 0.3783], ["O", 0.3904, 0.0318, 0.4116], ["Ho", 0.0727, 0.9557, 0.0954], ["Ho", 0.779, 0.8521, 0.6244], ["O", 0.3349, 0.3144, 0.5349], ["O", 0.4802, 0.095, 0.7121], ["Ho", 0.3028, 0.2103, 0.0666], ["N", 0.0497, 0.3219, 0.2059], ["Zr", 0.8337, 0.5295, 0.6133], ["Ho", 0.0394, 0.494, 0.8663], ["O", 0.9716, 0.1071, 0.7491], ["O", 0.4003, 0.7705, 0.3381], ["O", 0.6412, 0.7571, 0.3063], ["Ho", 0.2225, 0.707, 0.2894], ["O", 0.9192, 0.8427, 0.1944], ["O", 0.5648, 0.2365, 0.516], ["Ho", 0.572, 0.5737, 0.811], ["Ho", 0.4184, 0.212, 0.3868], ["Zr", 0.1208, 0.2079, 0.3079], ["N", 0.0625, 0.2773, 0.4588], ["O", 0.5401, 0.528, 0.4456], ["N", 0.2654, 0.1564, 0.8722], ["N", 0.0881, 0.5676, 0.2943], ["O", 0.4844, 0.2556, 0.0523], ["Ho", 0.5787, 0.8739, 0.8957], ["O", 0.1506, 0.8791, 0.9111], ["Ho", 0.0591, 0.6861, 0.5242], ["O", 0.6677, 0.7357, 0.7842], ["Ho", 0.9539, 0.4308, 0.35], ["O", 0.9841, 0.0847, 0.9883], ["Ho", 0.5284, 0.2011, 0.8676], ["Ho", 0.4782, 0.4444, 0.06], ["Ho", 0.1778, 0.4585, 0.1579], ["Ho", 0.3141, 0.4515, 0.8214], ["O", 0.2281, 0.6019, 0.4935], ["Ho", 0.7105, 0.6009, 0.3846], ["O", 0.2909, 0.2649, 0.2539], ["N", 0.8808, 0.5503, 0.7863], ["Ho", 0.9129, 0.2248, 0.1073], ["Ho", 0.7353, 0.8331, 0.1382], ["Ho", 0.7738, 0.3718, 0.8399], ["Ho", 0.515, 0.4049, 0.595], ["O", 0.2787, 0.3877, 0.0086], ["O", 0.5911, 0.522, 0.1923], ["O", 0.7879, 0.1679, 0.5291], ["O", 0.7408, 0.1559, 0.0306], ["O", 0.201, 0.6076, 0.8269], ["N", 0.5084, 0.0351, 0.982], ["N", 0.9425, 0.3334, 0.9398], ["O", 0.7633, 0.8955, 0.9628], ["O", 0.1563, 0.7996, 0.6413], ["O", 0.0007, 0.5038, 0.5487], ["Ho", 0.9648, 0.1355, 0.5638], ["Ho", 0.0746, 0.212, 0.8614], ["O", 0.6357, 0.9766, 0.2199], ["O", 0.3864, 0.8118, 0.8755], ["Ho", 0.7126, 0.2686, 0.3895], ["O", 0.1889, 0.0482, 0.6197], ["N", 0.6432, 0.4439, 0.9522], ["O", 0.6975, 0.9786, 0.7463], ["O", 0.6733, 0.4591, 0.6903], ["Ho", 0.4999, 0.6818, 0.199], ["Zr", 0.5947, 0.1141, 0.1182], ["O", 0.6488, 0.9577, 0.5205], ["O", 0.2438, 0.0322, 0.0992], ["O", 0.8449, 0.565, 0.261], ["O", 0.8238, 0.6605, 0.052], ["O", 0.5749, 0.7684, 0.0552], ["O", 0.8047, 0.3301, 0.2273], ["O", 0.3979, 0.8183, 0.5718], ["O", 0.7795, 0.4319, 0.4629], ["O", 0.4207, 0.5667, 0.9312], ["O", 0.1487, 0.3679, 0.7422], ["Ho", 0.2487, 0.6912, 0.9911], ["Ho", 0.7547, 0.4842, 0.1126], ["O", 0.7008, 0.2015, 0.7793], ["N", 0.4206, 0.5668, 0.6794], ["Zr", 0.6413, 0.0992, 0.627], ["N", 0.8291, 0.6835, 0.5292], ["Ho", 0.3157, 0.7299, 0.726], ["O", 0.5701, 0.2035, 0.2757], ["Ho", 0.4111, 0.6459, 0.4984], ["Ho", 0.319, 0.1791, 0.6846], ["Ho", 0.3168, 0.9821, 0.936], ["Ho", 0.9616, 0.9173, 0.3586], ["N", 0.0204, 0.0672, 0.2632], ["O", 0.9287, 0.9532, 0.5387], ["O", 0.3261, 0.6034, 0.1566], ["O", 0.1512, 0.7792, 0.1347], ["Ho", 0.2597, 0.9204, 0.5049], ["O", 0.1214, 0.8289, 0.4002], ["O", 0.9088, 0.8493, 0.7641], ["Ho", 0.8157, 0.0589, 0.8761], ["Ho", 0.0742, 0.9305, 0.7473], ["O", 0.0883, 0.5705, 0.0328]]}, "run_times": ["r²SCAN and HSE06 on the channel's crystal in our DFT code (4 atoms): 11 s on 16 vCPUs (Intel Xeon).", "melt, quench and vibrations of the glass with PET-MAD, 6 runs (99 atoms): 1,332 to 1,578 s each on 4 vCPUs (AMD EPYC).", "r²SCAN relaxation of the glass in our DFT code, 6 runs (99 atoms): 191 to 826 s each on 16 vCPUs (Intel Xeon).", "levels of the glass in our DFT code, once with HSE06 and twice with dielectric-dependent PBE0, 6 runs (99 atoms): 366 to 598 s each on 16 vCPUs (Intel Xeon).", "melt and quench of the insulator on the channel with PET-MAD, 10 runs (282 atoms): 505 to 1,393 s each on 16 vCPUs (AMD EPYC, Intel Xeon).", "r²SCAN relaxation of the stack in our DFT code, 10 runs (372 atoms): 559 to 1,793 s each on 16 vCPUs (Intel Xeon)."]}